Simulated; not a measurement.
{"material": "Pd on CdZnTe₂(001)", "family": "semiconductors under one contact", "design": {"semiconductor": "CdZnTe2", "face": "(001)", "contact": "Pd"}, "name": "Pd on CdZnTe₂(001)", "semiconductor": "CdZnTe2", "semiconductor_face": "(001)", "contact": "Pd", "contact_structure": "fcc", "contact_space_group": "Fm-3m", "spin": "none, so any magnetic order is left out", "terminating_element": null, "segregated_element": null, "method": "Periodic cells of alternating semiconductor and contact, each with two interfaces and its own orientation of the contact, which takes the strain. The learned potential PET-MAD chose each cell's endings and arrangement. Our DFT code then relaxed all but the semiconductor's middle in r²SCAN (PAW, 480 eV). A barrier joins r²SCAN's Fermi level to the bulk's HSE06 band edges through the electrostatic potential in that middle, with spin–orbit coupling in the valence edge. It and the interface energy are means of the cell's two interfaces. The interface energy is against the bulk semiconductor and the strained contact, whose strain energy is the learned potential's, at the chemical potentials given, which are in the middle of any range that is left free, and against the pure element for any added atoms. That with no reservoir has each cell at the potentials that favour it least, of those that the two crystals allow with the difference between the two mixed elements held as given. A relaxation has settled once its forces are under 0.12 eV/Å and the next step promises under 0.03 eV, or once they are under 0.35 eV/Å and two steps have gained under 0.03 eV.", "check_against_measurements": {"summary": "The calculated electron barriers were compared with 84 published values, for cleanly laid metals and a few silicides on 16 semiconductors, and their difference between two semiconductors under one contact was 0.42 eV off (root mean square), or 0.38 eV without two partly finished cases. Diamond, SiC, GaN and ZnO were then set aside, as their barriers had been 0.6 to 1.2 eV off in separate checks of changing the contact, and on the other eleven it was 0.30 eV off, against 0.58 eV for predicting none, with barriers that were 0.16 eV too low on average, and nearly 0.4 eV on ZnS, ZnTe and CdTe. The difference between two contacts on one III–V crystal was worse than predicting none, and so was that between two nitrides or other such compounds on Si or Ge. On Ge, counting a later comparison, six of the seven contacts that were calculated under 0.35 eV measure 0.49 to 0.60. The ordered alloys, InAs, GaSb, AlSb, AlP, BP, BAs, BeTe, CdSe, the polar faces of CdS, compound contacts on any of these but Si and Ge, hole barriers, interface energies and the effect of changing the face are unchecked.", "properties": {"electron barrier": {"bar": "missed, with an error in a change of 0.42 eV, against a bar of 0.40 and 1.50 for predicting no change, once two partly finished cases are counted", "least_change_taken_as_resolved": "0.45 eV"}}, "failed": {"a barrier's change between two contacts on one III–V crystal": "an error in a change of 0.22 eV, against a bar of 0.40 and 0.17 for predicting no change", "a barrier's change between two nitrides or other such compounds on Si or Ge": "an error in a change of 0.36 eV, against a bar of 0.40 and 0.26 for predicting no change"}}, "notes": ["every interface is clean and at 0 K; the search lets the outer 3 to 4 Å of each crystal mix, which for a reactive metal can take up most or all of the contact, as that may be only 11 Å thick", "the search is short and can miss the lowest arrangement, and the barriers have no image lowering or band bending", "the k-mesh is shifted to leave out the zone's centre, so states at a band's very edge aren't sampled; a negative barrier means that the Fermi level lies in the band, and its size is rough", "VASP supplied the band edges' small steps from the k-mesh to the true extrema, and the spin–orbit shift", "the two mixed elements' chemical potentials differ as the energies of formation of CdTe and ZnTe do, or as nearly as the contact allows", "CdZnTe₂ is an ordered crystal, which stands for the alloy with equal parts", "a parent compound's calculated gap is 0.2 to 0.4 eV too narrow, so this crystal's is probably narrower than the real alloy's"], "caution": "Some of these results are doubtful; see the notes after them.", "electron_barrier_eV": 0.73, "hole_barrier_eV": 0.75, "hse06_band_gap_eV": 1.48, "interface_energy_J_per_m2": 0.04, "interface_energy_with_no_reservoir_J_per_m2": 0.09, "values_are": "means over the cells", "cells_without_a_result": 0, "barrier_standard_error_eV": 0.08, "barrier_standard_error_is": "from the 0.14 eV by which such a contact's cells usually scatter", "chemical_potentials_against_the_elements_eV": {"Cd": -0.56, "Zn": -0.56, "Te": -0.56, "Pd": 0.0}, "cells": [{"contact_face": "(100)", "contact_strains_percent": [2.2, 2.2], "area_angstrom2": 39.9, "formula": "Cd8Pd31Te16Zn9", "electron_barrier_eV": 0.69, "hole_barrier_eV": 0.79, "interface_energy_J_per_m2": -0.07, "rough_electron_barriers_at_the_semiconductors_upper_and_lower_faces_from_the_field_in_its_middle_eV": [0.6, 0.78], "k_mesh": [4, 4, 1], "largest_force_eV_per_angstrom": 0.024, "relaxation_settled": true, "thickest_mixed_layer_angstrom": 2.3, "contact_atoms": 31, "contact_atoms_over_3.6_angstrom_from_the_semiconductors": 10, "structure_from_the_learned_potential": {"lattice_angstrom": [[4.468, 4.468, 0.0], [-4.468, 4.468, 0.0], [1.135, 1.231, 36.836]], "species": ["Pd", "Pd", "Pd", "Pd", "Pd", "Te", "Pd", "Pd", "Pd", "Pd", "Te", "Cd", "Cd", "Te", "Te", "Zn", "Zn", "Te", "Te", "Cd", "Cd", "Te", "Te", "Zn", "Zn", "Te", "Te", "Cd", "Cd", "Te", "Te", "Zn", "Zn", "Te", "Te", "Cd", "Cd", "Te", "Te", "Pd", "Pd", "Pd", "Zn", "Pd", "Pd", "Pd", "Pd", "Zn", "Zn", "Pd", "Pd", "Pd", "Pd", "Pd", "Pd", "Pd", "Pd", "Pd", "Pd", "Pd", "Pd", "Pd", "Pd", "Pd"], "cartesian_positions_angstrom": [[2.675, 3.564, -15.586], [-2.671, 5.359, -15.586], [-0.903, 1.796, -15.583], [0.909, 7.128, -15.582], [0.002, 4.462, -15.548], [0.004, -0.006, -13.794], [0.901, 2.588, -13.593], [-0.899, 6.335, -13.593], [1.891, 5.362, -13.561], [-1.888, 3.563, -13.555], [0.005, 4.462, -12.051], [-2.238, 6.685, -11.191], [-2.234, 2.225, -11.153], [-0.013, 6.778, -9.314], [0.004, 2.153, -9.309], [0.0, -0.003, -7.789], [0.001, 4.467, -7.888], [2.234, 4.468, -6.376], [-2.234, 4.468, -6.376], [2.234, 2.234, -4.653], [2.234, 6.702, -4.653], [0.0, 6.702, -2.929], [0.0, 2.234, -2.929], [0.0, 0.0, -1.464], [0.0, 4.468, -1.464], [2.234, 4.468, 0.0], [-2.234, 4.468, 0.0], [2.234, 2.234, 1.724], [2.234, 6.702, 1.724], [0.0, 6.702, 3.447], [0.0, 2.234, 3.447], [0.0, 0.0, 4.912], [0.0, 4.468, 4.912], [2.234, 4.468, 6.376], [-2.234, 4.468, 6.376], [2.156, 2.237, 8.084], [2.304, 6.684, 8.132], [-0.025, 6.544, 9.698], [0.024, 2.571, 9.976], [-0.317, 4.705, 11.56], [-1.8, 1.936, 11.804], [-3.195, 5.677, 11.844], [2.124, 3.861, 11.99], [0.081, 7.471, 12.08], [0.266, 3.038, 13.623], [-2.366, 3.933, 13.663], [3.775, 4.867, 13.735], [1.152, 5.688, 13.787], [-1.61, 6.5, 13.795], [0.23, 7.461, 15.476], [-0.609, 4.817, 15.526], [-1.559, 2.152, 15.582], [2.03, 3.899, 15.54], [1.147, 1.23, 15.569], [-1.531, 6.587, 17.45], [-2.436, 3.916, 17.454], [1.132, 5.707, 17.452], [0.258, 3.01, 17.457], [3.812, 4.788, 17.444], [1.137, 1.222, 19.33], [0.242, 7.471, 19.351], [-0.634, 4.797, 19.346], [-1.553, 2.122, 19.342], [2.035, 3.92, 19.348]]}, "structure_relaxed_in_r2scan": {"lattice_angstrom": [[4.468, 4.468, 0.0], [-4.468, 4.468, 0.0], [1.15, 1.232, 36.817]], "species": ["Pd", "Pd", "Pd", "Pd", "Pd", "Te", "Pd", "Pd", "Pd", "Pd", "Te", "Cd", "Cd", "Te", "Te", "Zn", "Zn", "Te", "Te", "Cd", "Cd", "Te", "Te", "Zn", "Zn", "Te", "Te", "Cd", "Cd", "Te", "Te", "Zn", "Zn", "Te", "Te", "Cd", "Cd", "Te", "Te", "Pd", "Pd", "Pd", "Zn", "Pd", "Pd", "Pd", "Pd", "Zn", "Zn", "Pd", "Pd", "Pd", "Pd", "Pd", "Pd", "Pd", "Pd", "Pd", "Pd", "Pd", "Pd", "Pd", "Pd", "Pd"], "cartesian_positions_angstrom": [[2.669, 3.571, -15.588], [-2.678, 5.36, -15.594], [-0.901, 1.788, -15.6], [0.902, 7.132, -15.588], [-0.0, 4.461, -15.559], [0.004, -0.007, -13.829], [0.917, 2.62, -13.608], [-0.919, 6.295, -13.614], [1.856, 5.38, -13.587], [-1.848, 3.546, -13.582], [0.008, 4.466, -12.038], [-2.235, 6.69, -11.196], [-2.236, 2.235, -11.17], [-0.008, 6.785, -9.305], [0.006, 2.153, -9.305], [-0.001, 0.001, -7.779], [0.0, 4.469, -7.882], [2.234, 4.468, -6.376], [-2.234, 4.468, -6.376], [2.234, 2.234, -4.653], [2.234, 6.702, -4.653], [0.0, 6.702, -2.929], [0.0, 2.234, -2.929], [0.0, 0.0, -1.464], [0.0, 4.468, -1.464], [2.234, 4.468, 0.0], [-2.234, 4.468, 0.0], [2.234, 2.234, 1.724], [2.234, 6.702, 1.724], [0.0, 6.702, 3.447], [0.0, 2.234, 3.447], [0.0, 0.0, 4.912], [0.0, 4.468, 4.912], [2.234, 4.468, 6.376], [-2.234, 4.468, 6.376], [2.14, 2.236, 8.09], [2.297, 6.687, 8.134], [-0.035, 6.564, 9.693], [0.009, 2.58, 9.997], [-0.302, 4.723, 11.564], [-1.805, 1.941, 11.814], [-3.236, 5.63, 11.832], [2.125, 3.856, 11.993], [0.08, 7.46, 12.08], [0.285, 3.034, 13.623], [-2.376, 3.924, 13.678], [3.77, 4.877, 13.729], [1.149, 5.684, 13.819], [-1.613, 6.484, 13.808], [0.232, 7.454, 15.483], [-0.614, 4.817, 15.536], [-1.552, 2.16, 15.592], [2.039, 3.899, 15.548], [1.14, 1.223, 15.573], [-1.52, 6.582, 17.448], [-2.434, 3.919, 17.453], [1.135, 5.713, 17.445], [0.268, 3.012, 17.452], [3.815, 4.782, 17.441], [1.146, 1.218, 19.303], [0.239, 7.473, 19.34], [-0.615, 4.796, 19.329], [-1.548, 2.135, 19.321], [2.052, 3.926, 19.328]]}}, {"contact_face": "(100)", "contact_strains_percent": [0.3, 0.3], "area_angstrom2": 99.8, "formula": "Cd20Pd86Te40Zn20", "electron_barrier_eV": 0.79, "hole_barrier_eV": 0.69, "interface_energy_J_per_m2": 0.05, "rough_electron_barriers_at_the_semiconductors_upper_and_lower_faces_from_the_field_in_its_middle_eV": [0.91, 0.67], "depth_of_the_deepest_atom_whose_bonding_differs_from_the_bulks_angstrom": 4.6, "k_mesh": [4, 4, 1], "largest_force_eV_per_angstrom": 0.059, "relaxation_settled": true, "thickest_mixed_layer_angstrom": 2.5, "contact_atoms": 86, "contact_atoms_over_3.6_angstrom_from_the_semiconductors": 40, "structure_from_the_learned_potential": {"lattice_angstrom": [[4.468, 8.936, 0.0], [-8.936, 4.468, 0.0], [2.238, 2.703, 37.141]], "species": ["Pd", "Pd", "Pd", "Pd", "Pd", "Pd", "Pd", "Pd", "Pd", "Pd", "Pd", "Pd", "Pd", "Te", "Te", "Te", "Pd", "Pd", "Pd", "Pd", "Pd", "Te", "Pd", "Pd", "Pd", "Cd", "Te", "Cd", "Pd", "Pd", "Cd", "Cd", "Cd", "Te", "Te", "Te", "Te", "Te", "Zn", "Zn", "Zn", "Zn", "Zn", "Te", "Te", "Te", "Te", "Te", "Cd", "Cd", "Cd", "Cd", "Cd", "Te", "Te", "Te", "Te", "Te", "Zn", "Zn", "Zn", "Zn", "Zn", "Te", "Te", "Te", "Te", "Te", "Cd", "Cd", "Cd", "Cd", "Cd", "Te", "Te", "Te", "Te", "Te", "Zn", "Zn", "Zn", "Zn", "Zn", "Te", "Te", "Te", "Te", "Te", "Cd", "Cd", "Cd", "Cd", "Cd", "Te", "Te", "Te", "Te", "Pd", "Te", "Pd", "Pd", "Pd", "Pd", "Pd", "Pd", "Pd", "Pd", "Pd", "Pd", "Zn", "Zn", "Zn", "Zn", "Zn", "Pd", "Pd", "Pd", "Pd", "Pd", "Pd", "Pd", "Pd", "Pd", "Pd", "Pd", "Pd", "Pd", "Pd", "Pd", "Pd", "Pd", "Pd", "Pd", "Pd", "Pd", "Pd", "Pd", "Pd", "Pd", "Pd", "Pd", "Pd", "Pd", "Pd", "Pd", "Pd", "Pd", "Pd", "Pd", "Pd", "Pd", "Pd", "Pd", "Pd", "Pd", "Pd", "Pd", "Pd", "Pd", "Pd", "Pd", "Pd", "Pd", "Pd", "Pd", "Pd"], "cartesian_positions_angstrom": [[-2.883, 3.576, -15.466], [-1.538, 1.188, -15.47], [-0.859, 11.11, -15.437], [-6.668, 4.63, -15.467], [-0.518, 4.984, -15.43], [0.872, 2.539, -15.469], [-4.277, 6.003, -15.421], [-4.608, 12.178, -15.428], [0.518, 8.738, -15.408], [1.93, 6.353, -15.394], [-1.861, 7.379, -15.368], [-5.63, 8.424, -15.367], [-3.279, 9.773, -15.297], [1.352, 4.401, -13.614], [-4.751, 4.032, -13.572], [0.332, 0.668, -13.554], [2.466, 8.286, -13.437], [-3.393, 1.751, -13.432], [-2.428, 5.379, -13.352], [-2.673, 11.776, -13.379], [-6.142, 6.495, -13.36], [-3.581, 7.74, -13.347], [0.025, 6.792, -13.319], [-0.989, 3.068, -13.318], [-1.42, 9.324, -13.277], [-5.03, 10.528, -13.154], [0.581, 8.758, -11.701], [-0.738, 4.969, -11.308], [2.048, 6.552, -11.136], [-2.03, 7.423, -11.129], [-2.34, 2.533, -11.023], [-2.35, 10.501, -10.966], [-6.551, 6.728, -10.761], [-4.714, 11.079, -9.473], [-4.109, 6.817, -9.413], [-0.014, 2.163, -9.282], [-0.099, 11.315, -9.261], [0.066, 6.641, -9.149], [-4.449, 4.627, -7.85], [-4.483, 8.958, -7.881], [-0.008, -0.155, -7.875], [-0.003, 4.362, -7.754], [0.0, 9.09, -7.786], [-6.702, 4.468, -6.376], [2.234, 4.468, -6.376], [2.234, 8.936, -6.376], [-2.234, 4.468, -6.376], [-2.234, 8.936, -6.376], [-2.234, 11.169, -4.653], [-6.702, 6.702, -4.653], [2.234, 6.702, -4.653], [-2.234, 2.234, -4.653], [-2.234, 6.702, -4.653], [0.0, 11.169, -2.929], [-4.468, 6.702, -2.929], [-4.468, 11.169, -2.929], [0.0, 2.234, -2.929], [0.0, 6.702, -2.929], [-4.468, 4.468, -1.464], [-4.468, 8.936, -1.464], [0.0, 0.0, -1.464], [0.0, 4.468, -1.464], [0.0, 8.936, -1.464], [-6.702, 4.468, 0.0], [2.234, 4.468, 0.0], [2.234, 8.936, 0.0], [-2.234, 4.468, 0.0], [-2.234, 8.936, 0.0], [-2.234, 11.169, 1.724], [-6.702, 6.702, 1.724], [2.234, 6.702, 1.724], [-2.234, 2.234, 1.724], [-2.234, 6.702, 1.724], [0.0, 11.169, 3.447], [-4.468, 6.702, 3.447], [-4.468, 11.169, 3.447], [0.0, 2.234, 3.447], [0.0, 6.702, 3.447], [-4.468, 4.468, 4.912], [-4.468, 8.936, 4.912], [0.0, 0.0, 4.912], [0.0, 4.468, 4.912], [0.0, 8.936, 4.912], [-6.702, 4.468, 6.376], [2.234, 4.468, 6.376], [2.234, 8.936, 6.376], [-2.234, 4.468, 6.376], [-2.234, 8.936, 6.376], [-2.128, 11.18, 8.202], [-6.607, 6.826, 8.213], [2.361, 6.72, 8.046], [-2.14, 2.304, 8.184], [-2.623, 6.872, 8.226], [0.052, 1.191, 9.561], [-4.596, 5.016, 9.657], [-4.43, 10.332, 9.737], [0.076, 6.436, 9.763], [-2.013, 4.683, 9.828], [0.122, 10.294, 10.029], [-4.686, 7.658, 10.11], [0.576, 3.763, 10.162], [-0.078, 8.242, 11.71], [-2.555, 6.762, 11.802], [-3.504, 3.135, 11.775], [-1.744, 10.733, 11.831], [-5.168, 11.75, 11.852], [-5.192, 5.526, 12.03], [1.341, 5.724, 11.93], [0.196, 1.838, 12.036], [-6.484, 7.803, 12.102], [-3.868, 9.158, 12.166], [2.292, 9.566, 12.154], [-7.373, 4.095, 12.219], [-1.108, 4.322, 12.175], [0.335, 10.088, 13.762], [-0.65, 6.321, 13.791], [-2.007, 8.679, 13.805], [-3.072, 4.916, 13.835], [-4.453, 7.343, 13.866], [-5.802, 9.718, 13.854], [1.756, 7.662, 13.83], [-5.478, 3.544, 13.894], [-3.411, 11.082, 13.91], [-1.728, 2.502, 13.904], [0.705, 3.869, 13.932], [4.125, 8.994, 13.977], [-6.88, 5.963, 14.035], [-3.597, 3.024, 15.823], [-4.935, 5.433, 15.854], [-7.361, 4.026, 15.89], [0.152, 2.002, 15.886], [-1.201, 4.426, 15.832], [-2.533, 6.814, 15.804], [-3.91, 9.198, 15.842], [-6.32, 7.869, 15.879], [1.207, 5.798, 15.828], [-0.151, 8.184, 15.8], [-1.51, 10.561, 15.819], [-5.325, 11.59, 15.863], [2.202, 9.545, 15.838], [-3.072, 4.911, 17.79], [-4.426, 7.315, 17.792], [-6.854, 5.941, 17.787], [0.69, 3.896, 17.786], [-0.674, 6.302, 17.787], [-2.026, 8.698, 17.794], [-3.406, 11.095, 17.803], [-5.82, 9.735, 17.801], [1.726, 7.677, 17.801], [0.351, 10.072, 17.79], [-5.469, 3.528, 17.798], [4.131, 9.035, 17.79], [-1.727, 2.508, 17.795], [-2.556, 6.797, 19.73], [-3.913, 9.223, 19.72], [-6.336, 7.828, 19.705], [1.212, 5.786, 19.719], [-0.15, 8.198, 19.747], [-1.521, 10.606, 19.778], [-7.358, 4.06, 19.762], [-5.299, 11.634, 19.746], [2.237, 9.571, 19.76], [-3.605, 3.019, 19.773], [-4.969, 5.4, 19.743], [0.181, 1.977, 19.74], [-1.191, 4.382, 19.738]]}, "structure_relaxed_in_r2scan": {"lattice_angstrom": [[4.468, 8.936, 0.0], [-8.936, 4.468, 0.0], [2.23, 2.704, 37.175]], "species": ["Pd", "Pd", "Pd", "Pd", "Pd", "Pd", "Pd", "Pd", "Pd", "Pd", "Pd", "Pd", "Pd", "Te", "Te", "Te", "Pd", "Pd", "Pd", "Pd", "Pd", "Te", "Pd", "Pd", "Pd", "Cd", "Te", "Cd", "Pd", "Pd", "Cd", "Cd", "Cd", "Te", "Te", "Te", "Te", "Te", "Zn", "Zn", "Zn", "Zn", "Zn", "Te", "Te", "Te", "Te", "Te", "Cd", "Cd", "Cd", "Cd", "Cd", "Te", "Te", "Te", "Te", "Te", "Zn", "Zn", "Zn", "Zn", "Zn", "Te", "Te", "Te", "Te", "Te", "Cd", "Cd", "Cd", "Cd", "Cd", "Te", "Te", "Te", "Te", "Te", "Zn", "Zn", "Zn", "Zn", "Zn", "Te", "Te", "Te", "Te", "Te", "Cd", "Cd", "Cd", "Cd", "Cd", "Te", "Te", "Te", "Te", "Pd", "Te", "Pd", "Pd", "Pd", "Pd", "Pd", "Pd", "Pd", "Pd", "Pd", "Pd", "Zn", "Zn", "Zn", "Zn", "Zn", "Pd", "Pd", "Pd", "Pd", "Pd", "Pd", "Pd", "Pd", "Pd", "Pd", "Pd", "Pd", "Pd", "Pd", "Pd", "Pd", "Pd", "Pd", "Pd", "Pd", "Pd", "Pd", "Pd", "Pd", "Pd", "Pd", "Pd", "Pd", "Pd", "Pd", "Pd", "Pd", "Pd", "Pd", "Pd", "Pd", "Pd", "Pd", "Pd", "Pd", "Pd", "Pd", "Pd", "Pd", "Pd", "Pd", "Pd", "Pd", "Pd", "Pd", "Pd", "Pd"], "cartesian_positions_angstrom": [[-2.886, 3.564, -15.471], [-1.546, 1.188, -15.475], [-0.842, 11.098, -15.445], [-6.661, 4.61, -15.484], [-0.523, 4.973, -15.451], [0.866, 2.538, -15.478], [-4.262, 6.0, -15.44], [-4.618, 12.171, -15.439], [0.522, 8.732, -15.432], [1.926, 6.357, -15.403], [-1.842, 7.374, -15.383], [-5.624, 8.431, -15.4], [-3.268, 9.779, -15.316], [1.35, 4.386, -13.6], [-4.753, 4.045, -13.559], [0.373, 0.646, -13.542], [2.462, 8.317, -13.454], [-3.402, 1.752, -13.438], [-2.424, 5.399, -13.386], [-2.674, 11.738, -13.397], [-6.147, 6.491, -13.373], [-3.59, 7.768, -13.357], [0.036, 6.784, -13.355], [-1.009, 3.078, -13.334], [-1.406, 9.298, -13.307], [-5.057, 10.53, -13.138], [0.569, 8.734, -11.705], [-0.747, 5.003, -11.316], [2.018, 6.564, -11.094], [-2.002, 7.47, -11.098], [-2.347, 2.558, -11.022], [-2.309, 10.504, -10.974], [-6.582, 6.73, -10.782], [-4.694, 11.064, -9.513], [-4.128, 6.798, -9.43], [-0.024, 2.159, -9.272], [-0.084, 11.316, -9.239], [0.034, 6.665, -9.122], [-4.452, 4.64, -7.845], [-4.483, 8.95, -7.901], [-0.008, -0.176, -7.884], [0.001, 4.372, -7.758], [0.0, 9.093, -7.775], [-6.702, 4.468, -6.376], [2.234, 4.468, -6.376], [2.234, 8.936, -6.376], [-2.234, 4.468, -6.376], [-2.234, 8.936, -6.376], [-2.234, 11.169, -4.653], [-6.702, 6.702, -4.653], [2.234, 6.702, -4.653], [-2.234, 2.234, -4.653], [-2.234, 6.702, -4.653], [0.0, 11.169, -2.929], [-4.468, 6.702, -2.929], [-4.468, 11.169, -2.929], [0.0, 2.234, -2.929], [0.0, 6.702, -2.929], [-4.468, 4.468, -1.464], [-4.468, 8.936, -1.464], [0.0, 0.0, -1.464], [0.0, 4.468, -1.464], [0.0, 8.936, -1.464], [-6.702, 4.468, 0.0], [2.234, 4.468, 0.0], [2.234, 8.936, 0.0], [-2.234, 4.468, 0.0], [-2.234, 8.936, 0.0], [-2.234, 11.169, 1.724], [-6.702, 6.702, 1.724], [2.234, 6.702, 1.724], [-2.234, 2.234, 1.724], [-2.234, 6.702, 1.724], [0.0, 11.169, 3.447], [-4.468, 6.702, 3.447], [-4.468, 11.169, 3.447], [0.0, 2.234, 3.447], [0.0, 6.702, 3.447], [-4.468, 4.468, 4.912], [-4.468, 8.936, 4.912], [0.0, 0.0, 4.912], [0.0, 4.468, 4.912], [0.0, 8.936, 4.912], [-6.702, 4.468, 6.376], [2.234, 4.468, 6.376], [2.234, 8.936, 6.376], [-2.234, 4.468, 6.376], [-2.234, 8.936, 6.376], [-2.11, 11.19, 8.212], [-6.58, 6.848, 8.223], [2.347, 6.727, 8.058], [-2.129, 2.319, 8.196], [-2.688, 6.858, 8.184], [0.069, 1.214, 9.538], [-4.632, 4.968, 9.643], [-4.428, 10.306, 9.706], [0.062, 6.426, 9.766], [-2.037, 4.741, 9.822], [0.122, 10.264, 10.034], [-4.643, 7.614, 10.108], [0.592, 3.78, 10.154], [-0.085, 8.236, 11.713], [-2.555, 6.753, 11.818], [-3.518, 3.143, 11.758], [-1.731, 10.714, 11.832], [-5.176, 11.707, 11.837], [-5.184, 5.524, 12.022], [1.34, 5.728, 11.93], [0.169, 1.826, 12.03], [-6.486, 7.792, 12.082], [-3.881, 9.15, 12.157], [2.303, 9.547, 12.159], [-7.386, 4.089, 12.209], [-1.103, 4.31, 12.163], [0.333, 10.084, 13.748], [-0.655, 6.315, 13.794], [-2.018, 8.677, 13.81], [-3.071, 4.913, 13.826], [-4.456, 7.338, 13.874], [-5.806, 9.721, 13.866], [1.751, 7.656, 13.833], [-5.478, 3.539, 13.883], [-3.417, 11.074, 13.91], [-1.733, 2.5, 13.906], [0.706, 3.869, 13.935], [4.125, 8.984, 13.988], [-6.889, 5.954, 14.031], [-3.609, 3.013, 15.827], [-4.93, 5.425, 15.854], [-7.353, 4.019, 15.892], [0.15, 1.998, 15.899], [-1.209, 4.418, 15.832], [-2.537, 6.808, 15.808], [-3.91, 9.199, 15.852], [-6.323, 7.862, 15.882], [1.2, 5.8, 15.835], [-0.159, 8.183, 15.799], [-1.514, 10.552, 15.821], [-5.329, 11.584, 15.877], [2.2, 9.541, 15.831], [-3.07, 4.912, 17.797], [-4.425, 7.314, 17.806], [-6.849, 5.942, 17.803], [0.687, 3.893, 17.793], [-0.678, 6.303, 17.794], [-2.029, 8.698, 17.814], [-3.404, 11.092, 17.816], [-5.82, 9.735, 17.817], [1.717, 7.676, 17.815], [0.342, 10.069, 17.792], [-5.468, 3.523, 17.813], [4.128, 9.025, 17.794], [-1.731, 2.5, 17.802], [-2.555, 6.802, 19.753], [-3.914, 9.226, 19.753], [-6.335, 7.835, 19.731], [1.194, 5.783, 19.738], [-0.149, 8.199, 19.765], [-1.522, 10.603, 19.808], [-7.357, 4.061, 19.775], [-5.299, 11.628, 19.766], [2.229, 9.566, 19.77], [-3.607, 3.016, 19.78], [-4.964, 5.397, 19.766], [0.175, 1.968, 19.749], [-1.196, 4.377, 19.746]]}}, {"contact_face": "(100)", "contact_strains_percent": [0.3, 0.3], "area_angstrom2": 99.8, "formula": "Cd20Pd81Te40Zn21", "electron_barrier_eV": 0.7, "hole_barrier_eV": 0.77, "interface_energy_J_per_m2": 0.14, "rough_electron_barriers_at_the_semiconductors_upper_and_lower_faces_from_the_field_in_its_middle_eV": [0.57, 0.84], "k_mesh": [4, 4, 1], "largest_force_eV_per_angstrom": 0.047, "relaxation_settled": true, "thickest_mixed_layer_angstrom": 0.6, "contact_atoms": 81, "contact_atoms_over_3.6_angstrom_from_the_semiconductors": 38, "structure_from_the_learned_potential": {"lattice_angstrom": [[4.468, 8.936, 0.0], [-8.936, 4.468, 0.0], [-1.171, 1.006, 37.138]], "species": ["Pd", "Pd", "Pd", "Pd", "Pd", "Pd", "Pd", "Pd", "Pd", "Pd", "Pd", "Pd", "Pd", "Te", "Te", "Pd", "Pd", "Pd", "Pd", "Pd", "Te", "Te", "Pd", "Pd", "Pd", "Pd", "Te", "Cd", "Cd", "Cd", "Cd", "Cd", "Te", "Te", "Te", "Te", "Te", "Zn", "Zn", "Zn", "Zn", "Zn", "Te", "Te", "Te", "Te", "Te", "Cd", "Cd", "Cd", "Cd", "Cd", "Te", "Te", "Te", "Te", "Te", "Zn", "Zn", "Zn", "Zn", "Zn", "Te", "Te", "Te", "Te", "Te", "Cd", "Cd", "Cd", "Cd", "Cd", "Te", "Te", "Te", "Te", "Te", "Zn", "Zn", "Zn", "Zn", "Zn", "Te", "Te", "Te", "Te", "Te", "Cd", "Cd", "Cd", "Cd", "Cd", "Te", "Te", "Te", "Te", "Te", "Pd", "Pd", "Pd", "Pd", "Pd", "Pd", "Pd", "Zn", "Zn", "Zn", "Zn", "Zn", "Zn", "Pd", "Pd", "Pd", "Pd", "Pd", "Pd", "Pd", "Pd", "Pd", "Pd", "Pd", "Pd", "Pd", "Pd", "Pd", "Pd", "Pd", "Pd", "Pd", "Pd", "Pd", "Pd", "Pd", "Pd", "Pd", "Pd", "Pd", "Pd", "Pd", "Pd", "Pd", "Pd", "Pd", "Pd", "Pd", "Pd", "Pd", "Pd", "Pd", "Pd", "Pd", "Pd", "Pd", "Pd", "Pd", "Pd", "Pd", "Pd", "Pd", "Pd", "Pd", "Pd"], "cartesian_positions_angstrom": [[1.355, 8.57, -15.56], [-3.846, 5.173, -15.569], [-4.268, 7.958, -15.574], [-0.772, 2.765, -15.538], [-1.16, 5.575, -15.573], [-6.946, 7.579, -15.538], [-4.563, 10.673, -15.507], [-1.45, 8.281, -15.537], [-6.579, 4.805, -15.48], [-3.5, 2.461, -15.49], [-1.762, 10.988, -15.463], [4.1, 8.966, -15.458], [1.622, 5.834, -15.482], [-0.075, 9.601, -13.684], [0.173, 4.333, -13.7], [-2.776, 6.9, -13.596], [2.787, 7.365, -13.517], [-1.981, 1.368, -13.493], [-3.236, 12.095, -13.467], [-7.94, 6.185, -13.408], [-5.211, 5.714, -13.426], [-3.723, 9.404, -13.352], [0.014, 6.971, -13.322], [-2.381, 4.185, -13.314], [-6.265, 8.991, -13.097], [-4.934, 3.188, -13.108], [4.07, 8.976, -11.957], [-2.062, 6.103, -11.186], [2.221, 6.285, -11.084], [-2.401, 2.688, -11.101], [-2.204, 11.489, -11.035], [-6.763, 7.28, -11.004], [-4.415, 6.677, -9.424], [0.019, 6.655, -9.338], [-0.079, 2.349, -9.286], [-0.023, 11.161, -9.263], [-4.456, 11.109, -9.264], [-4.483, 4.512, -7.853], [-4.441, 8.856, -7.855], [-0.0, 0.007, -7.868], [0.002, 4.503, -7.784], [-0.004, 8.9, -7.83], [-6.702, 4.468, -6.376], [2.234, 4.468, -6.376], [2.234, 8.936, -6.376], [-2.234, 4.468, -6.376], [-2.234, 8.936, -6.376], [-2.234, 11.169, -4.653], [-6.702, 6.702, -4.653], [2.234, 6.702, -4.653], [-2.234, 2.234, -4.653], [-2.234, 6.702, -4.653], [0.0, 11.169, -2.929], [-4.468, 6.702, -2.929], [-4.468, 11.169, -2.929], [0.0, 2.234, -2.929], [0.0, 6.702, -2.929], [-4.468, 4.468, -1.464], [-4.468, 8.936, -1.464], [0.0, 0.0, -1.464], [0.0, 4.468, -1.464], [0.0, 8.936, -1.464], [-6.702, 4.468, 0.0], [2.234, 4.468, 0.0], [2.234, 8.936, 0.0], [-2.234, 4.468, 0.0], [-2.234, 8.936, 0.0], [-2.234, 11.169, 1.724], [-6.702, 6.702, 1.724], [2.234, 6.702, 1.724], [-2.234, 2.234, 1.724], [-2.234, 6.702, 1.724], [0.0, 11.169, 3.447], [-4.468, 6.702, 3.447], [-4.468, 11.169, 3.447], [0.0, 2.234, 3.447], [0.0, 6.702, 3.447], [-4.468, 4.468, 4.912], [-4.468, 8.936, 4.912], [0.0, 0.0, 4.912], [0.0, 4.468, 4.912], [0.0, 8.936, 4.912], [-6.702, 4.468, 6.376], [2.234, 4.468, 6.376], [2.234, 8.936, 6.376], [-2.234, 4.468, 6.376], [-2.234, 8.936, 6.376], [-2.246, 11.166, 8.128], [-6.683, 6.711, 8.085], [2.143, 6.692, 8.085], [-2.26, 2.22, 8.136], [-2.18, 6.69, 8.083], [0.031, 1.829, 9.754], [-4.538, 11.294, 9.764], [-4.443, 6.671, 9.813], [-4.461, 2.814, 9.879], [-0.028, 6.766, 9.952], [-3.769, 4.826, 11.556], [-4.488, 13.241, 11.653], [-6.576, 7.198, 11.672], [2.027, 5.808, 11.708], [-1.528, 10.806, 11.807], [-2.949, 1.996, 11.797], [-3.746, 7.953, 11.871], [-1.17, 8.22, 12.06], [-0.731, 5.289, 12.083], [1.798, 8.41, 12.095], [-6.299, 4.599, 12.118], [-4.169, 10.467, 12.173], [-0.359, 2.557, 12.176], [-2.289, 6.513, 13.683], [-1.977, 3.792, 13.677], [0.847, 4.132, 13.706], [0.462, 6.893, 13.738], [-5.008, 6.188, 13.739], [0.15, 9.602, 13.765], [-5.434, 8.935, 13.774], [-4.675, 3.397, 13.757], [3.236, 7.219, 13.815], [-2.982, 12.039, 13.828], [-7.758, 5.824, 13.804], [-1.543, 1.004, 13.839], [-2.619, 9.307, 13.87], [-6.569, 7.383, 15.743], [1.996, 5.664, 15.743], [-3.481, 4.98, 15.704], [-3.835, 7.718, 15.739], [-4.186, 10.469, 15.783], [-4.497, 13.235, 15.777], [-0.38, 2.61, 15.725], [-0.751, 5.321, 15.691], [-1.068, 8.054, 15.73], [-1.395, 10.827, 15.766], [-6.193, 4.635, 15.749], [1.668, 8.421, 15.763], [-3.122, 2.244, 15.737], [-5.388, 8.938, 17.702], [3.22, 7.227, 17.702], [-2.28, 6.518, 17.674], [-2.61, 9.274, 17.689], [-2.952, 12.026, 17.707], [-7.77, 5.839, 17.689], [0.8, 4.119, 17.687], [0.467, 6.866, 17.684], [0.146, 9.615, 17.7], [-4.66, 3.43, 17.706], [-5.025, 6.177, 17.698], [-1.579, 1.04, 17.697], [-1.933, 3.78, 17.683], [-4.166, 10.504, 19.644], [-4.491, 13.237, 19.684], [-1.055, 8.066, 19.62], [-1.395, 10.82, 19.646], [-6.234, 4.618, 19.65], [-6.582, 7.382, 19.635], [1.991, 5.684, 19.63], [1.707, 8.413, 19.674], [-3.106, 2.229, 19.661], [-3.493, 4.98, 19.637], [-3.823, 7.756, 19.615], [-0.378, 2.554, 19.651], [-0.746, 5.316, 19.628]]}, "structure_relaxed_in_r2scan": {"lattice_angstrom": [[4.468, 8.936, 0.0], [-8.936, 4.468, 0.0], [-1.168, 1.009, 37.182]], "species": ["Pd", "Pd", "Pd", "Pd", "Pd", "Pd", "Pd", "Pd", "Pd", "Pd", "Pd", "Pd", "Pd", "Te", "Te", "Pd", "Pd", "Pd", "Pd", "Pd", "Te", "Te", "Pd", "Pd", "Pd", "Pd", "Te", "Cd", "Cd", "Cd", "Cd", "Cd", "Te", "Te", "Te", "Te", "Te", "Zn", "Zn", "Zn", "Zn", "Zn", "Te", "Te", "Te", "Te", "Te", "Cd", "Cd", "Cd", "Cd", "Cd", "Te", "Te", "Te", "Te", "Te", "Zn", "Zn", "Zn", "Zn", "Zn", "Te", "Te", "Te", "Te", "Te", "Cd", "Cd", "Cd", "Cd", "Cd", "Te", "Te", "Te", "Te", "Te", "Zn", "Zn", "Zn", "Zn", "Zn", "Te", "Te", "Te", "Te", "Te", "Cd", "Cd", "Cd", "Cd", "Cd", "Te", "Te", "Te", "Te", "Te", "Pd", "Pd", "Pd", "Pd", "Pd", "Pd", "Pd", "Zn", "Zn", "Zn", "Zn", "Zn", "Zn", "Pd", "Pd", "Pd", "Pd", "Pd", "Pd", "Pd", "Pd", "Pd", "Pd", "Pd", "Pd", "Pd", "Pd", "Pd", "Pd", "Pd", "Pd", "Pd", "Pd", "Pd", "Pd", "Pd", "Pd", "Pd", "Pd", "Pd", "Pd", "Pd", "Pd", "Pd", "Pd", "Pd", "Pd", "Pd", "Pd", "Pd", "Pd", "Pd", "Pd", "Pd", "Pd", "Pd", "Pd", "Pd", "Pd", "Pd", "Pd", "Pd", "Pd", "Pd", "Pd"], "cartesian_positions_angstrom": [[1.354, 8.565, -15.583], [-3.846, 5.168, -15.579], [-4.27, 7.955, -15.571], [-0.784, 2.765, -15.56], [-1.161, 5.573, -15.589], [-6.947, 7.572, -15.551], [-4.56, 10.681, -15.539], [-1.447, 8.284, -15.551], [-6.585, 4.808, -15.501], [-3.511, 2.468, -15.514], [-1.772, 11.005, -15.476], [4.1, 8.973, -15.477], [1.635, 5.828, -15.503], [-0.063, 9.602, -13.694], [0.159, 4.327, -13.708], [-2.766, 6.897, -13.601], [2.781, 7.352, -13.535], [-1.989, 1.358, -13.515], [-3.255, 12.106, -13.483], [-7.949, 6.19, -13.415], [-5.215, 5.758, -13.454], [-3.761, 9.409, -13.369], [0.017, 6.959, -13.322], [-2.39, 4.183, -13.305], [-6.293, 8.983, -13.093], [-4.942, 3.21, -13.136], [4.056, 8.969, -11.966], [-2.064, 6.067, -11.19], [2.225, 6.288, -11.081], [-2.358, 2.671, -11.102], [-2.209, 11.501, -11.05], [-6.776, 7.26, -11.004], [-4.416, 6.674, -9.426], [0.013, 6.677, -9.334], [-0.062, 2.336, -9.253], [-0.017, 11.174, -9.277], [-4.446, 11.099, -9.247], [-4.485, 4.519, -7.858], [-4.444, 8.841, -7.854], [0.001, -0.004, -7.859], [0.003, 4.511, -7.785], [-0.006, 8.916, -7.833], [-6.702, 4.468, -6.376], [2.234, 4.468, -6.376], [2.234, 8.936, -6.376], [-2.234, 4.468, -6.376], [-2.234, 8.936, -6.376], [-2.234, 11.169, -4.653], [-6.702, 6.702, -4.653], [2.234, 6.702, -4.653], [-2.234, 2.234, -4.653], [-2.234, 6.702, -4.653], [0.0, 11.169, -2.929], [-4.468, 6.702, -2.929], [-4.468, 11.169, -2.929], [0.0, 2.234, -2.929], [0.0, 6.702, -2.929], [-4.468, 4.468, -1.464], [-4.468, 8.936, -1.464], [0.0, 0.0, -1.464], [0.0, 4.468, -1.464], [0.0, 8.936, -1.464], [-6.702, 4.468, 0.0], [2.234, 4.468, 0.0], [2.234, 8.936, 0.0], [-2.234, 4.468, 0.0], [-2.234, 8.936, 0.0], [-2.234, 11.169, 1.724], [-6.702, 6.702, 1.724], [2.234, 6.702, 1.724], [-2.234, 2.234, 1.724], [-2.234, 6.702, 1.724], [0.0, 11.169, 3.447], [-4.468, 6.702, 3.447], [-4.468, 11.169, 3.447], [0.0, 2.234, 3.447], [0.0, 6.702, 3.447], [-4.468, 4.468, 4.912], [-4.468, 8.936, 4.912], [0.0, 0.0, 4.912], [0.0, 4.468, 4.912], [0.0, 8.936, 4.912], [-6.702, 4.468, 6.376], [2.234, 4.468, 6.376], [2.234, 8.936, 6.376], [-2.234, 4.468, 6.376], [-2.234, 8.936, 6.376], [-2.266, 11.174, 8.142], [-6.678, 6.704, 8.062], [2.133, 6.692, 8.079], [-2.238, 2.221, 8.153], [-2.198, 6.693, 8.097], [0.076, 1.826, 9.752], [-4.567, 11.293, 9.76], [-4.476, 6.674, 9.812], [-4.452, 2.861, 9.868], [-0.008, 6.763, 9.95], [-3.768, 4.841, 11.546], [-4.496, 13.239, 11.667], [-6.572, 7.258, 11.665], [2.017, 5.784, 11.676], [-1.5, 10.817, 11.802], [-2.975, 1.99, 11.789], [-3.737, 7.93, 11.874], [-1.162, 8.22, 12.051], [-0.738, 5.29, 12.087], [1.795, 8.395, 12.086], [-6.316, 4.609, 12.099], [-4.159, 10.445, 12.173], [-0.381, 2.558, 12.173], [-2.294, 6.51, 13.693], [-1.98, 3.789, 13.686], [0.845, 4.134, 13.714], [0.47, 6.886, 13.741], [-5.018, 6.186, 13.731], [0.144, 9.611, 13.764], [-5.439, 8.928, 13.773], [-4.677, 3.411, 13.756], [3.236, 7.217, 13.818], [-2.975, 12.032, 13.829], [-7.764, 5.83, 13.803], [-1.556, 1.0, 13.838], [-2.613, 9.298, 13.879], [-6.573, 7.381, 15.749], [1.993, 5.672, 15.756], [-3.48, 4.984, 15.712], [-3.84, 7.716, 15.741], [-4.183, 10.468, 15.773], [-4.495, 13.236, 15.775], [-0.381, 2.605, 15.715], [-0.751, 5.316, 15.693], [-1.068, 8.046, 15.739], [-1.393, 10.832, 15.767], [-6.196, 4.644, 15.755], [1.668, 8.423, 15.775], [-3.12, 2.248, 15.738], [-5.387, 8.942, 17.715], [3.227, 7.236, 17.71], [-2.28, 6.513, 17.688], [-2.611, 9.272, 17.698], [-2.95, 12.026, 17.716], [-7.769, 5.837, 17.696], [0.795, 4.116, 17.698], [0.468, 6.859, 17.707], [0.145, 9.619, 17.709], [-4.665, 3.435, 17.715], [-5.024, 6.181, 17.715], [-1.57, 1.048, 17.704], [-1.933, 3.779, 17.695], [-4.16, 10.502, 19.665], [-4.493, 13.242, 19.696], [-1.053, 8.068, 19.644], [-1.398, 10.826, 19.66], [-6.237, 4.626, 19.674], [-6.587, 7.39, 19.655], [1.994, 5.681, 19.655], [1.7, 8.423, 19.687], [-3.103, 2.231, 19.681], [-3.498, 4.975, 19.656], [-3.821, 7.754, 19.644], [-0.376, 2.558, 19.674], [-0.745, 5.319, 19.652]]}}], "notes_on_the_results": {"notes": ["in 2 of its 3 cells the two crystals have mixed, so the interface isn't abrupt: the barrier there is that of the mixed layer found, and not of the contact's own crystal and face, and the interface energy includes the heat of that reaction, as far as this thin cell and short search let it go", "the search could add or remove atoms at the chemical potentials given, as if from a reservoir, and the interface energy includes what that gained; had the two crystals been their only source, with pure elements left over or the alloy's proportions shifted, the same cells would give 0.09 J/m², or less if those elements reacted in turn", "along (001) this ordered alloy is a stack of pure planes, and the search tried only three of each face's four endings, so which parent compound's layer meets the contact, and a surplus of up to a plane, may come from that limit or from only a slight preference"]}, "run_times": ["structure search with the learned potential PET-MAD, 3 runs (64 to 166 atoms): 594 to 1,102 s each on 16 vCPUs (AMD EPYC).", "r²SCAN relaxation in our DFT code, 3 runs (64 to 166 atoms): 57 to 677 s each on 16 vCPUs (AMD EPYC, Intel Xeon).", "r²SCAN single point in our DFT code (64 atoms): 136 s on 16 vCPUs (AMD EPYC).", "r²SCAN single point in our DFT code, 2 runs (162 to 166 atoms): 339 to 399 s each on 60 vCPUs (AMD EPYC, Intel Xeon)."]}